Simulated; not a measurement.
{"material": "amorphous Mo₅₈Ta₄₂", "family": "amorphous metals", "design": {"base": "Mo", "second": "Ta", "second_percent": 42, "third": null, "third_percent": 0, "fourth": null, "fourth_percent": 0}, "nominal_atomic_percent": {"Mo": 58.0, "Ta": 42.0}, "method": "One cell of this glass, which learned potentials quenched from the melt and DFT then relaxed. One cell's values scatter about the glass's. So fast a quench leaves more disorder than a real glass has, and the composition may really crystallise or unmix. VASP then calculated the cells in r²SCAN at one k-point, without spin. A cell counts as relaxed if no force is over 0.15 eV/Å. For the moduli, our DFT code relaxed the atoms of this cell further, to a tolerance of 0.01 eV/Å, in r²SCAN at one k-point, at VASP's volume and with spin treated as in VASP. No atom moved by more than 0.02 Å. Our DFT code then relaxed the atoms again under each of six strains, at ±1%. A cell gives no moduli if an atom then moves by over 0.15 Å. One k-point is coarse for a metal, so a finer mesh could move the moduli either way. The moduli are Voigt's averages, an upper bound. Neighbours are counted within the mean of their solid-angle shells, and their means are over the atoms. The mean bond length averages each kind of bond's median. The formation energy is from the elements' crystals and molecules, whose runs had their own cutoff and k-meshes, with no correction.", "check_against_measurements": {"summary": "Against measurements on amorphous metals, this method's mean error, and its root-mean-square error in a change, were: density 3% high and 9% (31 cases); Young's modulus 9% low and 17% (58 cases, and 2 with no value). Over amorphous materials of all sorts, they were 1% high and 2% for 50 bond lengths, and 1% high and 13% for 53 coordination numbers. No formation energy or thermal conductivity was compared. Magnetisations were compared almost only for alloys rich in Fe, Co and Ni. The spins start parallel, so a dilute alloy can keep a moment here and really be no ferromagnet, as Co₄₅Y₅₅ did, with 0.12 T. Moduli for which DFT relaxed the atoms under strain, as here, weren't compared with measurements. In those that were, a learned potential proposed how the atoms shift, which relaxes them less fully, and so gives stiffer values. So this record's method is probably further below measured moduli, on average, than that comparison shows.", "properties": {"density": {"bar": "missed, with an error in a change of 9%, against a bar of 5.5% and 80% for predicting no change", "least_change_taken_as_resolved": "10%"}, "Young's modulus": {"bar": "unchecked", "least_change_taken_as_resolved": "22%"}}}, "atoms_in_the_cell": {"Mo": 58, "Ta": 42}, "density_g_per_cm3": 12.718, "youngs_modulus_gpa": 137.203, "mean_coordination": 12.84, "mean_bond_length_angstrom": 2.949, "formation_energy_ev_per_atom": 0.214, "bulk_modulus_gpa": 216.193, "shear_modulus_gpa": 49.204, "failures": [], "structure_from_the_learned_potential": {"cubic_cell_side_angstrom": 11.976, "positions_angstrom": {"Mo": [[0.47, 7.138, 5.591], [10.83, 4.518, 9.544], [7.649, 2.288, 5.77], [4.079, 4.516, 7.408], [3.377, 10.641, 10.7], [3.847, 9.31, 8.266], [5.653, 7.013, 6.478], [3.166, 11.939, 1.206], [2.562, 4.789, 0.556], [11.34, 1.006, 3.642], [5.212, 1.742, 6.536], [5.995, 7.665, 1.207], [3.015, 2.76, 5.608], [1.682, 8.14, 3.333], [0.945, 2.709, 10.343], [5.545, 4.798, 5.095], [5.203, 2.919, 9.667], [10.091, 2.812, 5.325], [1.796, 11.697, 8.804], [9.625, 8.76, 4.084], [3.118, 1.461, 10.785], [5.16, 10.349, 5.866], [4.122, 2.521, 1.05], [4.28, 0.566, 3.904], [9.884, 9.922, 6.963], [4.872, 7.792, 4.01], [7.654, 5.679, 0.987], [9.41, 11.801, 5.031], [9.062, 8.839, 9.885], [11.311, 8.648, 11.547], [4.967, 11.743, 8.522], [9.152, 7.533, 6.394], [4.693, 9.844, 0.881], [8.075, 4.283, 3.284], [10.137, 6.128, 1.857], [6.817, 0.064, 4.398], [7.296, 11.612, 6.883], [5.699, 9.423, 10.303], [8.228, 0.953, 11.975], [7.215, 1.616, 8.857], [3.111, 3.833, 3.223], [6.51, 4.127, 7.713], [1.837, 0.895, 3.895], [11.344, 8.454, 2.314], [7.311, 10.23, 0.185], [9.273, 3.654, 0.544], [0.108, 0.349, 6.308], [0.892, 6.916, 0.558], [5.253, 5.113, 2.497], [9.625, 0.718, 7.457], [10.416, 5.838, 4.338], [7.423, 9.281, 5.394], [0.867, 5.517, 2.871], [9.897, 6.321, 11.127], [2.057, 9.272, 0.762], [3.524, 6.932, 1.934], [0.943, 6.0, 10.159], [5.365, 6.198, 9.096]], "Ta": [[6.691, 2.996, 0.831], [0.235, 10.242, 4.669], [8.163, 5.116, 5.874], [6.188, 0.345, 1.844], [2.603, 7.032, 8.027], [8.025, 11.229, 9.488], [9.968, 10.905, 11.737], [2.839, 2.057, 8.147], [1.386, 4.712, 7.62], [7.135, 7.245, 10.799], [5.778, 2.629, 3.599], [6.883, 8.956, 8.007], [1.443, 8.992, 9.951], [1.41, 2.117, 1.5], [3.651, 7.498, 10.981], [11.814, 2.463, 7.778], [0.91, 9.531, 7.27], [10.797, 1.376, 0.895], [0.411, 11.055, 2.007], [7.757, 4.195, 10.39], [8.453, 6.227, 8.53], [8.825, 8.331, 1.1], [3.116, 4.505, 9.945], [0.636, 3.716, 4.934], [11.089, 10.71, 9.141], [11.805, 4.324, 0.236], [2.971, 8.667, 5.697], [9.192, 11.035, 2.473], [9.064, 3.354, 7.962], [11.293, 7.526, 8.573], [10.131, 1.588, 10.1], [10.793, 5.218, 6.861], [2.833, 11.597, 6.263], [7.531, 6.889, 3.676], [5.208, 5.215, 11.748], [0.797, 11.754, 11.321], [10.845, 3.573, 2.731], [6.607, 9.679, 2.976], [2.979, 5.845, 5.027], [8.575, 1.77, 2.913], [3.219, 10.274, 3.405], [5.589, 0.342, 11.16]]}}, "structure_relaxed_by_dft": {"cubic_cell_side_angstrom": 11.979, "positions_angstrom": {"Mo": [[0.158, 7.512, 5.774], [10.831, 4.558, 9.532], [7.651, 2.279, 5.824], [4.067, 4.495, 7.383], [3.35, 10.72, 10.725], [3.86, 9.345, 8.281], [5.574, 6.966, 6.467], [3.221, 0.014, 1.291], [2.566, 4.759, 0.524], [11.347, 0.989, 3.603], [5.231, 1.745, 6.544], [5.977, 7.703, 1.214], [3.03, 2.727, 5.611], [1.611, 7.914, 3.438], [0.965, 2.775, 10.36], [5.545, 4.823, 5.052], [5.205, 2.987, 9.665], [10.086, 2.747, 5.377], [1.794, 11.744, 8.797], [9.713, 8.722, 4.069], [3.161, 1.628, 10.819], [5.144, 10.301, 5.87], [4.138, 2.499, 1.099], [4.33, 0.455, 3.881], [10.065, 9.789, 6.834], [4.851, 7.731, 4.044], [7.62, 5.678, 0.976], [9.399, 11.697, 5.073], [9.076, 8.847, 9.827], [11.213, 8.617, 11.397], [4.954, 11.791, 8.495], [9.105, 7.5, 6.314], [4.68, 9.832, 0.844], [8.088, 4.277, 3.269], [10.158, 6.106, 1.85], [6.836, 0.019, 4.45], [7.279, 11.595, 6.945], [5.652, 9.451, 10.363], [8.267, 0.889, 0.037], [7.211, 1.658, 8.997], [3.137, 3.775, 3.258], [6.519, 4.169, 7.726], [1.874, 0.87, 3.901], [11.391, 8.465, 2.281], [7.31, 10.243, 0.245], [9.252, 3.619, 0.542], [0.137, 0.359, 6.312], [0.831, 6.984, 0.554], [5.238, 5.11, 2.452], [9.662, 0.695, 7.435], [10.592, 5.838, 4.296], [7.329, 9.184, 5.535], [0.966, 5.432, 2.806], [9.828, 6.326, 11.118], [2.06, 9.284, 0.757], [3.528, 7.076, 1.845], [0.915, 6.036, 10.15], [5.342, 6.28, 9.077]], "Ta": [[6.693, 2.967, 0.813], [0.205, 10.308, 4.628], [8.179, 5.097, 5.819], [6.203, 0.296, 1.887], [2.557, 7.063, 8.042], [8.035, 11.242, 9.502], [10.011, 10.915, 11.733], [2.851, 2.056, 8.136], [1.38, 4.694, 7.633], [7.122, 7.26, 10.776], [5.759, 2.63, 3.606], [6.825, 8.934, 8.082], [1.409, 9.063, 9.954], [1.376, 2.22, 1.628], [3.546, 7.46, 10.959], [11.831, 2.417, 7.858], [0.95, 9.593, 7.258], [10.853, 1.4, 0.88], [0.468, 11.072, 1.975], [7.803, 4.234, 10.392], [8.451, 6.253, 8.491], [8.868, 8.315, 1.053], [3.12, 4.56, 9.91], [0.633, 3.475, 4.955], [11.11, 10.838, 9.084], [11.769, 4.358, 0.231], [2.962, 8.607, 5.702], [9.331, 11.01, 2.478], [9.06, 3.366, 7.963], [11.286, 7.592, 8.494], [10.086, 1.649, 10.102], [10.816, 5.193, 6.832], [2.855, 11.582, 6.224], [7.586, 6.877, 3.635], [5.194, 5.235, 11.744], [0.882, 11.871, 11.341], [10.831, 3.566, 2.752], [6.805, 9.631, 3.009], [2.864, 5.816, 5.033], [8.572, 1.743, 2.934], [3.142, 10.156, 3.4], [5.597, 0.368, 11.161]]}}, "run_times": ["tight r²SCAN relaxation in our DFT code, 6 runs (100 atoms): 59 to 89 s each on 16 vCPUs (AMD EPYC, Intel Xeon).", "r²SCAN relaxations in our DFT code at a strain of each sign, 36 runs (100 atoms): 100 to 295 s each on 16 vCPUs (AMD EPYC, Intel Xeon)."]}